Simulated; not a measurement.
{"formula": "Hf3Au5", "space_group": "P4/mmm", "property": "plasma frequency and Fermi velocity", "method": {"name": "r²SCAN", "program": "The DFT code and BoltzTraP2 26.3.1", "known_error": "In our tests on 28 metals, its plasma frequencies missed the measured ones by 13% in the median and were mostly too high, most of all in the magnets Fe and FeSn, at 1.7 and 2.6 times the measured."}, "notes": ["BoltzTraP2 interpolated the bands from 140 irreducible k-points. The sums over the Fermi surface are at 300 K, without spin–orbit coupling. The plasma frequency is Drude's, unscreened. All electrons are taken to have one mean free path λ, which isn't calculated. Correlations that make electrons heavier are left out.", "These are the figures of the magnetic order that is given, and can change much with that order."], "caution": "The crystal's structure or ground state is in some doubt; see the notes after the results.", "values": {"plasma_frequency_eV": 2.77, "rms_fermi_velocity_1e5_m_per_s": 3.51, "resistivity_times_mean_free_path_1e-16_ohm_m2": 24.4, "lowest_plasma_frequency_eV": 1.72, "highest_plasma_frequency_eV": 3.17, "resistivity_times_mean_free_path_along_best_axis_1e-16_ohm_m2": 19.2, "resistivity_times_mean_free_path_along_worst_axis_1e-16_ohm_m2": 53.7, "spin_polarisation_of_current_percent": -5}, "structure": {"cell": {"a": 3.524, "c": 12.004}, "sites": [["Hf", "1a", 0, 0, 0], ["Hf", "2h", 0.5, 0.5, 0.3647], ["Au", "1b", 0, 0, 0.5], ["Au", "2g", 0, 0, 0.2451], ["Au", "2h", 0.5, 0.5, 0.121]], "relaxed_in": "r²SCAN", "starting_structure": "a calculated one from the Alexandria database"}, "ground_state": {"method": "r²SCAN", "program": "dft", "energy_above_hull_meV_per_atom": 35, "magnetic_order": "ferromagnetic", "kind_of_order_is_decided_in_this_method": false}, "notes_on_the_results": {"notes": ["The plasma frequency is 3.17 eV in the ab plane and 1.72 along c, with a root mean square of 2.77.", "The resistivity times λ is 19.2 × 10⁻¹⁶ Ω m² in the ab plane and 53.7 along c, with a harmonic mean of 24.4.", "The mean plasma frequency is 1.91 eV for the majority spin and 2.00 eV for the minority spin, which add in squares. In these sums the two spins have 0.19 and 0.25 states per eV and atom, with root-mean-square velocities of 3.69 and 3.38 × 10⁵ m/s. With one relaxation time, the current's spin polarisation is 5%, in favour of the minority spin.", "The remaining notes are on the crystal's structure and ground state.", "The magnetic order is undecided, since the lowest states are too close to rank with confidence. DFT often gives a metal weak moments that the real one lacks, so this one's may not be real.", "The moments vanish in a run with spin–orbit coupling, so the magnetic order that is given may exist only without it."]}, "run_times": {"this_property": ["r²SCAN single point with band energies, 3 runs (8 atoms, 588 k-points, spin-polarised): from 16 s (bands at 63 k-points) to 37 s (bands at 320 k-points) on 16 vCPUs (AMD EPYC), summing to 72 s.", "BoltzTraP2, band interpolation and Boltzmann transport, 2 runs (8 atoms, 11 bands): 6 s (63 irreducible k-points) and 6 s (140 irreducible k-points) on 4 vCPUs (Intel Xeon).", "Together these used 20 vCPU-minutes."]}}